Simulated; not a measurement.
{"formula": "V2Pd3", "space_group": "I4/mmm", "property": "surface energy and work function", "of": {"face": "(1 0 3)", "termination": "Pd, with V at 0.54 Å, Pd at 1.04 Å and V at 1.54 Å beneath it as cut"}, "method": {"name": "r²SCAN on a slab", "program": "dft", "known_error": "In our r²SCAN tests on four faces of Fe and Ni, work functions were 0.25 to 1.0 eV too low, and Fe's mean surface energy matched measurement; other magnets' are untested."}, "notes": ["The slab was started in the crystal's magnetic order, and no other was tried at the face.", "The surface stress is rough: in our test on one face of a metal, it went from 0.8 to 1.9 N/m with the mesh and the thickness.", "The moments are sizes, for each element's outermost atoms, however deep those lie. Each is within a sphere whose radius is about 0.4 of its atom's shortest bond, so a change in that bond at the face changes the value by that alone.", "The cut breaks 27.6 V–Pd (2.67 to 2.73 Å), 17.3 Pd–Pd (2.73 to 2.85 Å) and 6.9 V–V (2.73 Å) bonds per nm², for the two new faces together.", "The slab is bare and stoichiometric. A learned potential (PET-OMat) chose its cut and starting positions, from which r²SCAN relaxed it. A reconstruction may have been missed, and no other thickness was tried.", "The remaining notes are on the crystal's structure and ground state.", "r²SCAN can give a metal moments that are too large, or that the real one lacks, and can choose the wrong order.", "r²SCAN's large moments on V made several metals' volumes over 5% too large in our tests."], "caution": "The crystal's structure or ground state is in some doubt; see the notes after the results.", "values": {"surface_energy_J_per_m2": 1.92, "work_function_eV": 4.36, "tensile_surface_stress_averaged_over_directions_N_per_m": 0.9, "outer_atoms_move_out_from_slab_middle_A": {"Pd": -0.01}, "moment_within_spheres_of_topmost_atoms_μB": {"V": 1.98}, "their_moment_within_spheres_in_the_crystal_μB": {"V": 1.72}}, "structure": {"cell": {"a": 2.751, "c": 19.212}, "sites": [["V", "4e", 0, 0, 0.3998], ["Pd", "2a", 0, 0, 0], ["Pd", "4e", 0, 0, 0.1956]], "relaxed_in": "r²SCAN", "starting_structure": "a calculated one from the Alexandria database", "slab": {"atoms": 30, "thickness_A": 15.1, "surface_cell": {"a": 2.77, "b": 10.54, "gamma": 82.4}}}, "ground_state": {"method": "r²SCAN", "program": "dft", "energy_above_hull_meV_per_atom": 36, "magnetic_order": "antiferromagnetic"}, "notes_on_the_results": {"notes": ["Another cut of this face gives 1.93 J/m².", "The remaining notes are on the crystal's structure and ground state.", "In its magnetic order, a distortion strains the crystal by up to 0.8%, which is averaged out in the structure that is given."]}, "run_times": {"this_property": ["The learned potential PET-OMat, first guess at the structure, which DFT may not use (10 atoms): 8 s on 4 vCPUs (Intel Xeon).", "The learned potential PET-OMat, screening and relaxations of candidate slabs, 3 runs (at most 96 atoms): from 47 s (1 face) to 2.6 min (14 faces) on 16 vCPUs (AMD EPYC), summing to 4.4 min.", "r²SCAN relaxation in a fixed cell, 5 runs (spin-polarised, cell with vacuum): from 76 s (20 atoms, 91 k-points, 5 steps) to 6.1 min (30 atoms, 52 k-points, 5 steps) on 16 vCPUs (Intel Xeon), summing to 19 min.", "r²SCAN single point, 10 runs (spin-polarised): from 56 s (10 atoms, 1,440 k-points) to 7.7 min (30 atoms, 120 k-points, cell with vacuum) on 16 vCPUs (Intel Xeon), summing to 29 min.", "Together these used 14 vCPU-hours.", "These runs were for 5 cuts of its faces together."]}}